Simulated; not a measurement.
{"formula": "RhSn", "space_group": "P2_13", "property": "Raman spectrum", "method": {"name": "harmonic modes at Γ, from force constants by perturbation theory in r²SCAN", "program": "The DFT code, with our own scripts for the modes and their symmetries", "known_error": "In our tests on 8 metals, half of 23 measured Raman lines were met within 2.1%, but three were 13 to 15% off."}, "notes": ["The lines' areas aren't calculated.", "The k-points can move a metal's low modes far: in our tests a denser mesh raised one by half in one metal, and made a large imaginary one real in another.", "The values leave out spin–orbit coupling.", "The remaining notes are on the crystal's structure and ground state.", "A real form can lie above another if it is made at high pressure or temperature. DFT can also misrank two forms, as r²SCAN puts rutile above anatase, and hcp Co above bcc."], "caution": "Some of these results are doubtful; see the notes after them.", "structure": {"cell": {"a": 5.154}, "sites": [["Rh", "4a", 0.1054, 0.1054, 0.1054], ["Sn", "4a", 0.4101, 0.4101, 0.4101]], "relaxed_in": "r²SCAN", "starting_structure": "a measured one from the Crystallography Open Database"}, "values": {"lines_allowed_by_symmetry": 9, "strongest_line_cm-1": null, "strongest_line_percent_of_area": null, "strongest_line_efficiency_1e-9_per_cm_per_sr": null, "total_efficiency_1e-9_per_cm_per_sr": null, "lines": [{"frequency_cm-1": 101, "symmetry": "A", "kinetic_energy_and_motion": "Rh 100%"}, {"frequency_cm-1": 103, "symmetry": "E", "kinetic_energy_and_motion": "Sn 71%, Rh 29%"}, {"frequency_cm-1": 115, "symmetry": "T", "kinetic_energy_and_motion": "Sn 55%, Rh 45%"}, {"frequency_cm-1": 131, "symmetry": "T", "kinetic_energy_and_motion": "Rh 66%, Sn 34%"}, {"frequency_cm-1": 150, "symmetry": "A", "kinetic_energy_and_motion": "Sn 100%"}, {"frequency_cm-1": 164, "symmetry": "T", "kinetic_energy_and_motion": "Rh 65%, Sn 35%"}, {"frequency_cm-1": 170, "symmetry": "E", "kinetic_energy_and_motion": "Rh 71%, Sn 29%"}, {"frequency_cm-1": 176, "symmetry": "T", "kinetic_energy_and_motion": "Sn 61%, Rh 39%"}, {"frequency_cm-1": 208, "symmetry": "T", "kinetic_energy_and_motion": "Sn 62%, Rh 38%"}], "optical_modes_by_where_symmetry_allows_them": {"Raman": "2A + 2E", "Raman and infrared": "5T"}}, "ground_state": {"method": "r²SCAN", "program": "dft", "energy_above_hull_meV_per_atom": 27, "magnetic_order": "none"}, "notes_on_the_results": {"notes": ["In r²SCAN the crystal has no gap, so any laser would be in resonance.", "A separate calculation of its harmonic spectrum, by frozen waves, found no imaginary mode at its own wavevectors.", "The remaining notes are on the crystal's structure and ground state.", "The crystal lies 27 meV per atom above another structure of this formula, one built by analogy with a form of RhGe, in space group Pnma."]}, "run_times": {"this_property": ["r²SCAN DFPT Γ-point phonons with their ground state (8 atoms, 686 k-points): 5.6 min on 16 vCPUs (AMD EPYC)."]}}